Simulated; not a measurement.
{"fragment": "cyclo[CCH2CH2CHCHCH2CHCH]", "formula": "C8H10", "face": "Rh(211)", "about": "Part of a network of reactions for the thermal atomic layer deposition of Rh on itself. The slab was cut from the crystal at rev-vdW-DF2's lattice (a = 3.811 Å), and is 8.4 Å thick, with its lowest 50% of atoms held. It has (111) terraces three atoms wide, between (100) steps. In rev-vdW-DF2's tests of this slab with Cl, CO and an adatom, a finer k-mesh than the energies' moved an energy of adsorption by up to 0.02 eV (1.3%), a wider cell (where the site was the same) by 0.006 eV (0.4%), and more held layers by 0.03 eV (1.7%), where the percentages are of those energies' mean size. The clean slab has no moment in rev-vdW-DF2, but r²SCAN+rVV10 has a magnetic state that is 2 meV an atom lower, which isn't used.", "method": "Plane-wave PAW DFT. rev-vdW-DF2 made the structures and vibrations, from starts that learned potentials proposed, and r²SCAN+rVV10, optB88-vdW and RPBE are single points on those structures. optB88-vdW is close kin to rev-vdW-DF2, so their agreement shows little, and RPBE has no dispersion, so it binds large fragments too weakly. A star marks what is adsorbed. Each fragment is alone in its cell on a clean face, where a film that grows is crowded and rough. Energies are electronic, with no zero-point energy unless they say so. The slab is Rh72, with its lowest 36 atoms held, in a cell of 1.07 nm² by 25 Å, with a dipole correction. Its k-mesh is 2×2 shifted for structures and 3×3 for energies, which are extrapolated from a Gaussian smearing of 0.2 eV. Each energy had a search for lower electronic states. rev-vdW-DF2's also tested for a magnet, and the other methods have spin only where it found one. Free molecules and solids were relaxed in rev-vdW-DF2 too, in cells and meshes of their own, and each method has one cutoff for them and the slab. Atoms count as bonded within 1.22 times the sum of their covalent radii plus 0.1 Å, and hollows of different stacking aren't told apart. Wavenumbers are with the slab held still, so by the reduced mass the stretch of a bond to one of its atoms is too low, by up to about half where that atom is much the lighter.", "search": "The learned potential PET-MAD relaxed 112 starts, which were made by docking it at random sites. It then tried 96 changes to the lowest. Another learned potential relaxed 144 more starts. DFT relaxed 5 of the proposed structures.", "known_errors": ["Against 9 binding energies of H, O and small molecules on Ru, Rh and Ir, derived from measurements, the mean absolute error was 0.33 eV (29% of the mean size) in rev-vdW-DF2, 0.49 (43%) in r²SCAN+rVV10, 0.33 (29%) in optB88-vdW and 0.29 (25%) in RPBE. In rev-vdW-DF2, all of them were too strong. RPBE's error is mostly that of NH₃ and two alkanes, which it binds too weakly or not at all. In rev-vdW-DF2, 7 differences between them of over 0.2 eV (0.61 on average) were 25% off, and 100% had the right sign. So rev-vdW-DF2 missed our pass mark (0.2 eV and 25%, with differences under 50% off and 85% right in sign). Trends between faces are barely tested. No measured case had a halogen, a precursor or a large ligand, or was on Mo or a compound.", "A random 75 early fragments were searched again, about three times as hard and from another seed. In rev-vdW-DF2 that found a state over 0.1 eV lower (3% of a mean formation energy) in 6 of them, by at most 0.8 eV. The larger ones among them had had about 50 to 65 starts on PET-MAD, where later ones have 112."], "first_starts_that_became_something_else_on_PET-MAD": {"cyclo[CCH2CH2CHCHCH2CCH]* + H*": 6, "[CH]1[CH][CH2][CH]2[CH][C]2[CH2][CH2]1*": 5, "cyclo[CCCH2CH2CHCHCH2CH]* + H*": 5, "cyclo[CCH2CHCHCHCH2CH2CH]*": 4, "others": 9}, "formation_energy_eV": {"reaction": "8 CH4(g) → cyclo[CCH2CH2CHCHCH2CHCH]* + 11 H2(g)", "rev-vdW-DF2": 5.89, "r²SCAN+rVV10": 6.58, "optB88-vdW": 5.99, "RPBE": 8.87, "range": "2.98 eV, 44% of their mean size (0.69 eV without RPBE)", "signs": "agree"}, "in_rev-vdW-DF2": {"bonded": "C to 2 Rh; C to 1 Rh (×4)", "bonds_to_the_slab_Å": {"C1–Rh(s)": [2.03, 2.08], "C2–Rh(s)": [2.15], "C4–Rh(s)": [2.19], "C9–Rh(s)": [2.13], "C11–Rh(s)": [2.2]}, "own_bonds_Å": {"C1–C2": 1.47, "C2–C4": 1.42, "C4–C6": 1.51, "C6–C9": 1.52, "C9–C11": 1.43, "C11–C13": 1.53, "C1–C16": 1.51, "C13–C16": 1.54}, "bader_charge_e": -0.22, "bader_charges_e": {"C1": -0.18, "C2": -0.09, "C4": -0.08, "C6": 0.06, "C9": -0.08, "C11": -0.12, "C13": 0.06, "C16": 0.05}, "work_function_eV": {"clean": 5.15, "with_it": 4.2}, "d_band_centre_of_the_bonded_atoms_when_clean_eV": -1.69, "largest_move_of_a_slab_atom_Å": 0.12, "wavenumbers_cm-1": "89 104 125 183 213 259 279 318 346 405 429 480 492 556 630 717 760 781 784 816 846 869 915 928 950 977 1002 1018 1089 1133 1144 1162 1180 1196 1250 1278 1295 1312 1331 1390 1396 1399 1418 1426 2740 2793 2830 2911 2923 2947 2972 2986 3002 3024", "poses_and_their_eV_above_it_on_the_structures_mesh": [["C to 2 Rh; C to 1 Rh (×4)", 0.0], ["C to 2 Rh; C to 1 Rh (×4)", 0.16], ["C to 2 Rh (×2); C to 1 Rh (×3); H to 1 Rh", 0.29], ["C to 3 Rh; C to 1 Rh (×3); C to 2 Rh; H to 1 Rh", 0.31], ["C to 2 Rh; C to 1 Rh (×4)", 0.33]], "structure_Å": "C1 0.00 0.00 1.23; C2 1.28 -0.44 1.82; H3 1.35 -1.49 2.12; C4 2.32 0.44 2.21; H5 3.16 -0.03 2.74; C6 2.18 1.91 2.52; H7 2.07 2.01 3.62; H8 3.13 2.41 2.27; C9 1.08 2.71 1.84; H10 1.40 3.71 1.52; C11 -0.33 2.56 2.04; H12 -0.91 3.51 1.99; C13 -0.95 1.48 2.93; H14 -1.89 1.84 3.37; H15 -0.26 1.27 3.77; C16 -1.20 0.18 2.14; H17 -1.33 -0.69 2.80; H18 -2.13 0.29 1.55; Rh(s) -0.05 -0.83 -0.62; Rh(s) 0.31 1.72 0.12; Rh(s) 2.46 -0.02 0.07"}, "run_times": ["a search for a fragment's poses with the learned potential PET-MAD (90 atoms): 537 s on 16 vCPUs (AMD EPYC).", "relaxations with a learned potential, and not DFT (90 atoms): 40 s on one shared H100.", "rev-vdW-DF2 relaxation of a slab, 6 runs (72 to 90 atoms): 34 to 884 s each on 16 vCPUs (AMD EPYC, Intel Xeon).", "rev-vdW-DF2 single point on a slab, with a search for lower electronic states, 3 runs (72 to 90 atoms): 25 to 507 s each on 16 vCPUs (AMD EPYC, Intel Xeon).", "r²SCAN+rVV10 single point on a slab, with a search for lower electronic states, 2 runs (72 to 90 atoms): 122 to 420 s each on 16 vCPUs (AMD EPYC, Intel Xeon).", "optB88-vdW single point on a slab, with a search for lower electronic states, 2 runs (72 to 90 atoms): 38 to 100 s each on 16 vCPUs (AMD EPYC, Intel Xeon).", "RPBE single point on a slab, with a search for lower electronic states, 2 runs (72 to 90 atoms): 29 to 141 s each on 16 vCPUs (AMD EPYC, Intel Xeon).", "rev-vdW-DF2 force constants of an adsorbate by finite differences in the DFT code, 3 runs (90 atoms): 554 to 2,249 s each on 16 vCPUs (AMD EPYC, Intel Xeon)."]}